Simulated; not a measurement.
{"material": "GaN with Ca on 8.33% of the cation sites and Si on 8.33% of the cation sites, as a (0001) film at -2% biaxial strain", "series": ["GaN with 4 X on cation sites and 4 Si on cation sites, in a cell of 48 formula units, as a film at -2% strain: the element X changes", "GaN with 4 Ca on cation sites and 4 X on cation sites, in a cell of 48 formula units, as a film at -2% strain: the element X changes", "GaN with 4 Ca on cation sites and 4 Si on cation sites, in a cell of 48 formula units, as a film: the strain changes", "GaN with n Ca on cation sites and n Si on cation sites, in a cell of 48 formula units, as a film at -2% strain: the number n changes"], "method": "Plane-wave PAW DFT in our DFT code, with static nuclei, in a neutral periodic cell of 48 formula units, Ga40Ca4Si4N48. Structures were searched with the learned potential PET-MAD, which also proposed the steps, and relaxed on r²SCAN+rVV10's forces at the k-point (¼, ¼, ¼). Values in r²SCAN, PBEsol and LDA are each relaxed again in that functional, on its own lattice, and HSE06's are single points on the r²SCAN+rVV10 structures. Energies, gaps and charges are taken on four k-points that include Γ, after a search for lower electronic states, which also tries spin in the main method, and in the others if the gap is narrow. A gap is between the last filled and the first empty level there, a defect's included. The smooth cutoff is centred at 570 eV, or 510 eV in HSE06. The film is a bulk cell with no surfaces, whose plane is held at this strain from the same composition's stress-free wurtzite phase (positive is tensile). Its height is free. The cations are in one fixed quasi-random arrangement. Coordinations are Hoppe's effective ones, with their weighted bond lengths. The dopants' and vacancies' sites aren't searched again in the reversed state, so it can differ in energy. Uniform reversal is a climbing elastic band on which the columns of atoms along c are held in step. The atoms are otherwise free. A barrier is its top over the starting state. That top wasn't tested for a second unstable direction, so a lower way may lie beside it. The polarisation is half the charge that a reversal moves along c, by Berry phases. Those phases, and the images' and the reversed state's energies, are at (¼, ¼, ¼). The steepest slope is the field along c at which the band's own path would run downhill throughout. Nothing is relaxed in a field, so it only estimates the intrinsic coercive field. Real films switch by nuclei and moving walls, at lower fields. The free path holds no atoms, and its barrier depends on the cell's size. It was searched with PET-MAD, on which its way between the saddles rests. The other methods have only the saddle that is highest in the main one.", "known_errors": ["The checks against measurements give mean differences, for r²SCAN+rVV10 unless another method is named. Our marks were set beforehand. A value's is in brackets, and changes between compositions or stresses have to be within 50% of their size, with 80% going the right way.", "The polarisation, against the remanent one of AlScN, AlBN, AlYN, AlGdN, GaScN and ZnMgO films: 7% off on 15 values (mark 10%); the changes are 37% off; 6 of 6 go the right way. This met our marks.", "The steepest slope of a uniform reversal's energy against its polarisation, in stress-free cells, against alloy films' coercive fields: 4.0 times as large on 9 values (mark 50%). This missed our marks. In clamped AlScN it's 6 times. Films switch by nuclei and moving walls.", "That slope's relative changes, against those of coercive fields: the changes are 39% off; 12 of 14 go the right way. This met our marks.", "Barriers have no measured values. Other dopants weren't checked, nor the effects of vacancies.", "VASP's r²SCAN+rVV10 differs by 1% on 6 barriers (of 228 meV per formula unit on average).", "In undoped crystals, on 24 barriers (of 409 meV per formula unit on average), the differences from the RPA are 3% for r²SCAN+rVV10, 4% for r²SCAN, 8% for PBEsol, 4% for LDA and 2% for HSE06.", "The free path is searched twice, the second time harder, and the lower sound one is kept. ", "Our DFT code warns that the Berry phases' mesh is coarse, but 2×2×4 k-points changed 7 polarisations by 0.2% at most.", "Another quasi-random arrangement of the dopants changed 12 uniform barriers by 4% on average, and 19 meV per formula unit at most."], "starting_state": {"r²SCAN+rVV10": {"a_A": 3.137, "c_A": 5.275, "c_over_a": 1.682, "mean_u": 0.3715, "least_and_most_buckling_of_a_column_A": [0.52, 0.81], "volume_per_cation_site_A3": 22.48, "by_element": {"Ga": {"coordination": 3.9, "bond_A": 1.927, "bader_charge_e": 1.66}, "Ca": {"coordination": 4.0, "bond_A": 2.213, "bader_charge_e": 1.43}, "Si": {"coordination": 3.9, "bond_A": 1.776, "bader_charge_e": 3.14}, "N": {"coordination": 3.7, "bond_A": 1.911, "bader_charge_e": -1.76}}, "mean_stress_in_the_plane_GPa": -8.3}, "gap_eV": {"r²SCAN+rVV10": 2.11, "HSE06": 3.04}}, "uniform_reversal": {"by the layered hexagonal structure": {"motion": "Each buckled layer flattens, and buckles the other way.", "barrier_meV_per_formula_unit": {"r²SCAN+rVV10": 633.1, "r²SCAN": 616.1, "PBEsol": 595.8, "LDA": 626.0, "HSE06": 629.5}, "polarisation_uC_per_cm2": {"r²SCAN+rVV10": 140.7, "r²SCAN": 139.8, "PBEsol": 140.2, "LDA": 143.2}, "reversed_state's_energy_meV_per_formula_unit": {"r²SCAN+rVV10": -0.6, "r²SCAN": -0.4, "PBEsol": -0.2, "LDA": -0.4}, "no_field": "In r²SCAN+rVV10, r²SCAN, PBEsol and LDA the band takes another way, or is too irregular for one.", "r²SCAN+rVV10": {"anions'_mean_travel_against_the_cations_A": 1.356, "effective_charge_of_an_anion_over_that_travel_e": -2.91, "images": {"charge_switched_uC_per_cm2": [0.0, 0.7, 8.1, 28.5, 59.8, 96.4, 138.2, 178.8, 216.6, 249.1, 271.8, 280.7, 281.4], "energy_meV_per_formula_unit": [0.0, 9.2, 64.0, 219.5, 442.1, 593.2, 633.3, 598.4, 464.7, 252.3, 80.6, 11.9, -0.6], "largest_force_left_eV_per_A": 0.03}}, "top": {"r²SCAN+rVV10": {"a_A": 3.137, "c_A": 5.509, "c_over_a": 1.756, "mean_u": 0.4982, "least_and_most_buckling_of_a_column_A": [0.0, 0.04], "volume_per_cation_site_A3": 23.48, "by_element": {"Ga": {"coordination": 3.3, "bond_A": 1.857, "bader_charge_e": 1.64}, "Ca": {"coordination": 3.9, "bond_A": 2.207, "bader_charge_e": 1.43}, "Si": {"coordination": 3.6, "bond_A": 1.731, "bader_charge_e": 3.13}, "N": {"coordination": 3.0, "bond_A": 1.842, "bader_charge_e": -1.75}}, "mean_stress_in_the_plane_GPa": -17.6}, "gap_eV": {"r²SCAN+rVV10": 1.52, "HSE06": 2.41}}}}, "lowest_free_path_found": {"search": "PET-MAD relaxed 10 paths, towards 1 reversed state. The one that was kept, by its r²SCAN+rVV10 top, began as the route by the layered hexagonal structure, taken by single columns. It has 21 high summits in PET-MAD, of which r²SCAN+rVV10 refined 1.", "barrier_meV_per_formula_unit": {"r²SCAN+rVV10": 107.3, "r²SCAN": 100.2, "PBEsol": 100.0, "LDA": 107.9, "HSE06": 96.0}, "r²SCAN+rVV10": {"barrier_eV_per_cell": 5.15, "barrier_over_the_lowest_uniform_one": 0.17, "columns_at_the_top": {"under a fifth of the way": 7, "on their way": 1, "over four fifths of the way": 16}}, "top": {"r²SCAN+rVV10": {"a_A": 3.137, "c_A": 5.422, "c_over_a": 1.728, "mean_u": 0.549, "least_and_most_buckling_of_a_column_A": [-0.82, 0.86], "volume_per_cation_site_A3": 23.1, "by_element": {"Ga": {"coordination": 3.8, "bond_A": 1.923, "bader_charge_e": 1.66}, "Ca": {"coordination": 4.0, "bond_A": 2.21, "bader_charge_e": 1.43}, "Si": {"coordination": 4.0, "bond_A": 1.768, "bader_charge_e": 3.15}, "N": {"coordination": 3.6, "bond_A": 1.907, "bader_charge_e": -1.77}}, "mean_stress_in_the_plane_GPa": -8.2}, "gap_eV": {"r²SCAN+rVV10": 2.02, "HSE06": 2.95}}}, "changes": {"from": "GaN with Ca on 8.33% of the cation sites and Si on 8.33% of the cation sites, as a (0001) film at 0% biaxial strain", "the barrier to uniform reversal by the layered hexagonal structure, in meV per formula unit": {"r²SCAN+rVV10": 85.3, "r²SCAN": 74.1, "PBEsol": 80.2, "LDA": 89.5, "HSE06": 75.6, "methods_agree_on_the_sign": "yes"}, "the barrier on the lowest free path found, in meV per formula unit": {"r²SCAN+rVV10": 7.4, "r²SCAN": 5.4, "PBEsol": 6.5, "LDA": 8.4, "HSE06": 2.5, "methods_agree_on_the_sign": "yes"}, "the polarisation that reverses by the layered hexagonal structure, in μC/cm²": {"r²SCAN+rVV10": 8.2, "r²SCAN": 8.0, "PBEsol": 8.1, "LDA": 8.5, "methods_agree_on_the_sign": "yes"}}, "r²SCAN+rVV10_structure_at_the_top_by_the_layered_hexagonal_structure": {"cell_A": [[9.411, 0.0, 0.0], [0.0, 10.867, 0.0], [0.0, 0.0, 11.018]], "fractional_positions": {"Ga": "0.9970 0.9895 0.9635; 0.1643 0.2415 0.9660; 0.9986 0.1687 0.2052; 0.1722 0.4154 0.2099; 0.0008 0.0041 0.4312; 0.1660 0.2578 0.4765; 0.9860 0.1715 0.7151; 0.1583 0.4059 0.7323; 0.0121 0.5063 0.9856; 0.1695 0.7527 0.9927; 0.0015 0.6629 0.2212; 0.1683 0.9114 0.2245; 0.0011 0.4927 0.4473; 0.1618 0.7375 0.4737; 0.9947 0.6687 0.7119; 0.1436 0.9245 0.7171; 0.3270 0.0003 0.9919; 0.4902 0.2564 0.9315; 0.3352 0.1710 0.2364; 0.5028 0.4199 0.2270; 0.5020 0.2529 0.5297; 0.3238 0.1548 0.7237; 0.3308 0.4991 0.9135; 0.4990 0.7452 0.9623; 0.4966 0.9068 0.2215; 0.5021 0.7390 0.4636; 0.5087 0.9225 0.7155; 0.8339 0.2514 0.9816; 0.6565 0.1721 0.1755; 0.6601 0.0072 0.4348; 0.8287 0.2461 0.4574; 0.6710 0.1597 0.7648; 0.8456 0.4281 0.7720; 0.6606 0.5170 0.9914; 0.8394 0.7412 0.9449; 0.8292 0.9146 0.2190; 0.6711 0.4949 0.4868; 0.8380 0.7512 0.4388; 0.6950 0.6830 0.6937; 0.8340 0.9243 0.6476", "Ca": "0.3350 0.9929 0.4682; 0.5369 0.4311 0.7312; 0.3209 0.6938 0.7268; 0.6680 0.9781 0.9805", "Si": "0.3391 0.6558 0.2163; 0.3295 0.4983 0.5348; 0.8351 0.4172 0.1769; 0.6663 0.6580 0.2459", "N": "0.9941 0.9994 0.2372; 0.1726 0.2503 0.1874; 0.0043 0.1788 0.4235; 0.1800 0.4271 0.4766; 0.0007 0.0176 0.6556; 0.1546 0.2408 0.7532; 0.9944 0.1570 0.9948; 0.1691 0.4141 0.9590; 0.9911 0.4858 0.2170; 0.1901 0.7338 0.1905; 0.0053 0.6570 0.4133; 0.1472 0.8919 0.4186; 0.0034 0.5022 0.7147; 0.1199 0.7722 0.7749; 0.9968 0.6689 0.0179; 0.1588 0.9207 0.0212; 0.3329 0.0058 0.2374; 0.5005 0.2561 0.2290; 0.3261 0.1834 0.5217; 0.4928 0.4282 0.5042; 0.3273 0.9812 0.7209; 0.4994 0.2344 0.7312; 0.3315 0.1584 0.9371; 0.4994 0.4247 0.9535; 0.3341 0.5059 0.2444; 0.4974 0.7199 0.2333; 0.3316 0.6530 0.4966; 0.5223 0.8942 0.4063; 0.3196 0.4921 0.7010; 0.5299 0.7589 0.6932; 0.3308 0.6632 0.9459; 0.4678 0.8948 0.0286; 0.6672 0.0037 0.2028; 0.8272 0.2628 0.1919; 0.6577 0.1720 0.4663; 0.8302 0.4131 0.4451; 0.6749 0.0025 0.7103; 0.8267 0.2628 0.7463; 0.6591 0.1791 0.9703; 0.8368 0.4248 0.0014; 0.6777 0.5041 0.1924; 0.8196 0.7464 0.2479; 0.6672 0.6503 0.4190; 0.8277 0.9251 0.4636; 0.7133 0.5478 0.7857; 0.8538 0.7519 0.6343; 0.6714 0.6859 0.0183; 0.8565 0.8993 0.9006"}}, "run_times": ["one route's r²SCAN+rVV10 relaxations and elastic bands in our DFT code, with starts and steps from PET-MAD (96 atoms): 1,353 s on 8 vCPUs (AMD EPYC 9755).", "a search for paths with PET-MAD, and its r²SCAN+rVV10 saddles in our DFT code, 2 runs (96 atoms): 3,377 to 4,710 s each on 16 vCPUs (AMD EPYC 9755, Intel Xeon 6975P-C).", "r²SCAN+rVV10 single points in our DFT code, with a search for lower electronic states and Bader charges (96 atoms): 559 s on 8 vCPUs (AMD EPYC 9755).", "the phases, bands and saddle relaxed again in r²SCAN, in our DFT code, with steps from PET-MAD (96 atoms): 699 s on 8 vCPUs (AMD EPYC 9755).", "r²SCAN single points in our DFT code, with a search for lower electronic states (96 atoms): 137 s on 8 vCPUs (AMD EPYC 9755).", "the phases, bands and saddle relaxed again in PBEsol, in our DFT code, with steps from PET-MAD (96 atoms): 673 s on 8 vCPUs (AMD EPYC 9755).", "PBEsol single points in our DFT code, with a search for lower electronic states (96 atoms): 90 s on 8 vCPUs (AMD EPYC 9755).", "the phases, bands and saddle relaxed again in LDA, in our DFT code, with steps from PET-MAD (96 atoms): 982 s on 8 vCPUs (AMD EPYC 9755).", "LDA single points in our DFT code, with a search for lower electronic states (96 atoms): 73 s on 8 vCPUs (AMD EPYC 9755).", "HSE06 single points in our DFT code, with a search for lower electronic states (96 atoms): 30 s on one H100.", "r²SCAN+rVV10 single points in our DFT code, with a search for lower electronic states and Berry phases (96 atoms): 327 s on 8 vCPUs (AMD EPYC 9755).", "r²SCAN single points in our DFT code, with a search for lower electronic states and Berry phases (96 atoms): 272 s on 8 vCPUs (AMD EPYC 9755).", "PBEsol single points in our DFT code, with a search for lower electronic states and Berry phases (96 atoms): 160 s on 8 vCPUs (AMD EPYC 9755).", "LDA single points in our DFT code, with a search for lower electronic states and Berry phases (96 atoms): 153 s on 8 vCPUs (AMD EPYC 9755)."]}